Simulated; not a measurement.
{"formula": "Mg2Ag3Ga3", "space_group": "Pmmm", "property": "electric field gradients and quadrupole couplings", "method": {"name": "r²SCAN", "program": "dft", "known_error": "In our tests on 74 crystals, 83 quadrupole couplings of various elements lay typically 10% from the measured ones, and within 25% four times in five, though small ones can be far off."}, "notes": ["The gradients are for atoms at rest. Vzz is the tensor's principal value of largest size. A coupling is the size of eQVzz/h, for the isotope's tabulated quadrupole moment Q (Stone, IAEA, INDC(NDS)-0833, 2021). A site's number counts its element's sites in the structure's order."], "caution": "Some of these results are doubtful; see the notes after them.", "values": {"sites": {"Mg": {"Vzz_1e21_V_per_m2": -0.2, "asymmetry": 0.46, "isotope": "25Mg", "quadrupole_coupling_size_MHz": 0.943, "highest_NQR_line_MHz": 0.273}, "Ag1": {"Vzz_1e21_V_per_m2": 2.32, "asymmetry": 0.68}, "Ag2": {"Vzz_1e21_V_per_m2": -2.33, "asymmetry": 0.55}, "Ag3": {"Vzz_1e21_V_per_m2": 0.48, "asymmetry": 0.09}, "Ga1": {"Vzz_1e21_V_per_m2": 1.77, "asymmetry": 0.47, "Vzz_axis": "along a", "isotope": "69Ga", "quadrupole_coupling_size_MHz": 7.31, "highest_NQR_line_MHz": 3.79}, "Ga2": {"Vzz_1e21_V_per_m2": 1.99, "asymmetry": 0.14, "Vzz_axis": "along c", "isotope": "69Ga", "quadrupole_coupling_size_MHz": 8.22, "highest_NQR_line_MHz": 4.12}}}, "structure": {"cell": {"a": 4.065, "b": 4.182, "c": 8.175}, "sites": [["Mg", "2q", 0, 0, 0.2497], ["Ag", "1b", 0.5, 0, 0], ["Ag", "1d", 0.5, 0, 0.5], ["Ag", "1e", 0, 0.5, 0], ["Ga", "1g", 0, 0.5, 0.5], ["Ga", "2t", 0.5, 0.5, 0.2523]], "relaxed_in": "r²SCAN", "starting_structure": "a calculated one from the Alexandria database"}, "ground_state": {"method": "r²SCAN", "program": "dft", "energy_above_hull_meV_per_atom": 41, "magnetic_order": "none"}, "notes_on_the_results": {"notes": ["At Ga1, a coarser mesh of k-points changes the gradient by 6%.", "By Löwdin's projections, Ga1's p orbital along the axis of Vzz holds 0.74 electrons, and the two across it 0.92 each on average; Ga2's p orbital along the axis of Vzz holds 0.85 electrons, and the two across it 0.97 each on average. These counts move charge from anions to cations, so they compare only between sites with like neighbours, and to about 0.03 electron. In our tests an imbalance of under 0.2 electron followed the gradient poorly.", "At Mg, Ag1, Ag2 and Ag3, a coarser mesh of k-points may change the gradient by up to a quarter, or by 0.04 × 10²¹ V/m² where it is small."]}, "run_times": {"this_property": ["r²SCAN single point with electric field gradients, 2 runs (8 atoms): 13 s (1,280 k-points) and 24 s (2,744 k-points) on 16 vCPUs (AMD EPYC).", "r²SCAN single point (8 atoms, 648 k-points): 27 s on 4 vCPUs (AMD EPYC).", "Together these used 12 vCPU-minutes."]}}